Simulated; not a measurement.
{"film": "amorphous In–Ga–Zn oxide (In:Ga:Zn = 3:2:1)", "defect": "an added O₂ molecule", "series": "O₂ molecules in amorphous In–Ga–Zn oxide (In:Ga:Zn = 3:2:1), from site to site", "method": "Plane-wave PAW DFT in our DFT code, at the one k-point (¼, ¼, ¼) and at the film's own fixed lattice. r²SCAN found the structures, with the middle of a smooth cutoff at 330 eV in the searches and then at 540 eV. HSE06, DD-PBE0 and HISS are single points at those structures, at 510 eV. DD-PBE0 has 1/ε∞ = 0.267 of exact exchange, by the film's calculated ε∞, and HISS is a double range-separated hybrid. An even number of electrons was relaxed without spin, and then tested for a lower magnetic state in r²SCAN, but not in the hybrids. \"HSE06, relaxed\" is no single point, but has each structure converged again in HSE06. At each charge DFT relaxed starting structures about the site. Where a first round of those gave a form of the wanted sort, with an even number of electrons, a learned potential proposed more. The lowest form of that sort was taken, which needn't be the lowest in the cell. Where hops were searched, it then settled, step by step, into any lower minimum that it reaches with its charge kept, either over less than 0.2 eV or, if that minimum is no hop away, by a way no higher than its lowest hop. The film wasn't annealed about it. The two added O stay bonded: as a molecule at 0, a superoxide at −1 and a peroxide at −2. Unlike other even forms, the molecule was relaxed with spin, as a triplet, and has to keep at least 1.4 of its spin of 2 on its own atoms. Two separate added O may lie lower, and so may the charge −4, as two oxide ions. The first starts lay within about 3.5 Å of the chosen O, and were followed wherever they relaxed to. No dispersion correction was added, which would lower a molecule's energy in the film. Its turning and rattling are treated as harmonic vibrations, which is crude in a wide void. A formation energy has the Fermi level at the same method's conduction edge, counts O from ½O₂ at rest, and has Kumagai and Oba's correction for a charge's images. A level (q/q′) is the Fermi level at which those charges' lowest forms tie. Unless they say otherwise, levels are counted from the same method's conduction edge in the perfect cell, with its atoms at rest, so a positive one is in the band. The valence edge is that cell's highest filled level, and a level under it means that the holes would rather be in the band. Two charges' forms may lie at different places, and what is calculated from both then includes the energy of that move. The edges are from a 2×2×2 mesh through Γ. Electrons that spread over more than a quarter of the atoms are the band's, and give no value. Atoms' charges and spins, lengths and harmonic wavenumbers are r²SCAN's, the last with all but the defect's own atoms held. A free energy adds the ideal gases, those atoms' modes and an O₂'s spin states, less the chosen O's three modes for each O of the film that those atoms include or replace, and no other change in the film's vibrations or edges. To see whether the glass itself had relaxed, each of r²SCAN's forms was undone and relaxed, which can miss a gain. A form one hop away wasn't, and may include one. It's the end of a hop that was recorded, and others may end lower. In, Ga and Zn count as bonded to O, F or N within 2.65, 2.35 and 2.5 Å, and to Cl within 0.35 more. Two anions are bonded within 2.1 Å, or 2.3 with Cl. A metal's count of O leaves out an added O₂. Its bond to O is broken or made if it passes that length by 0.15 Å on both sides. Coordinates are in Å from the middle of the defect's anions, or from the O that has most of a lone hole, as are a form's distances to the chosen site and to other forms. The film's change leaves out any atom that is added or taken out, with its bonds.", "film's_making": "The film is modelled by 8 cubic, periodic and stoichiometric cells of 174 atoms, with no surface and no hydrogen of their own. A learned potential cooled each from a melt, at 10 K/ps from 1,900 to 700 K, at no pressure. r²SCAN relaxed the cells to zero pressure, though a cube keeps a shear stress of about 1 GPa, and aged them: it put a vacancy (neutral, and +2) or a proton at each O, or a hydride beside each metal atom, relaxed, undid that and relaxed again, and kept any form that was over 0.04 eV lower with no O–O or metal–metal bond. A wider search can still find lower ones. A sputtered or ALD film isn't made so, and its structure may differ.", "known_errors": "At 30 sites of ten such defects in three compositions, r²SCAN's search was repeated with up to twice the starts and other random shakes. Of their 55 forms, 51 kept their energy within 0.05 eV. The other four differed by 0.3 to 0.5 eV (20 to 35% of r²SCAN's mean gap), two each way, so a search can miss a lower form. In cells four times as large, relaxed again in r²SCAN at the lower cutoff and with no new search, 55 formation energies moved by 0.13 eV, and 39 levels by 0.12 (root mean squares; both about 9% of that gap). Those of charged added O, of two holes and of two trapped electrons moved by up to 0.5. At the same structures, 16 r²SCAN levels differed in VASP by 0.04 eV, and 47 formation energies by 0.08 (root mean squares; 3 and 6% of that gap). From each method's conduction edge, 27 two-electron levels of added O, and of N, F or Cl in an O's place, lay on average 0.60 eV higher in r²SCAN than in the RPA with G₀W₀'s edge, and 0.42 higher in HSE06 (20 and 14% of G₀W₀'s gap). DD-PBE0's and HISS's differed from the RPA's by 2 and 4% of it (root mean squares).", "lab_check": "No energy or level of this defect in an amorphous film was compared with a measurement, so those and their trends with composition are unchecked. We found no sound measured energy of a peroxide of In, Ga or Zn. In crystals, the enthalpies of making Li₂O₂, SrO₂ and BaO₂ from their metals' oxides and O₂ were compared with measured ones, at 298 K and with r²SCAN's harmonic modes. HSE06's were too high by 0.29 eV for each added O (a root mean square; 49% of their size), which misses our bar of 0.2 eV, DD-PBE0's by 49%, HISS's by 41% and r²SCAN's by 27%. HSE06's changes between metals were off by 17% of the measured changes, within our bar of 50%. HSE06's gap of amorphous InGaZnO₄ is 21% under measured ones, and DD-PBE0's and HISS's are 8 to 9% over.", "cell": {"atoms": "In36 Ga24 Zn12 O102", "side_Å": 13.07, "film's_density_g/cm³": 6.15}, "site": "cell 7, site 144, an O that was chosen beside its cell's widest void", "cell's_gap_eV": {"r²SCAN": 1.29, "HSE06": 2.39, "DD-PBE0": 3.25, "HISS": 3.32, "HSE06, relaxed": 2.43}, "calculated_static_permittivity_in_the_correction": 14.0, "charges": [{"charge": "0", "starting_structures": "28, of which 3 shared their charge with a band, or had another spin on the molecule", "it_is": "a triplet O₂ molecule", "bonds": ["O–O at 1.224 Å"], "its_anions": [{"atom": "O", "its_metals_(and_how_many_O_each_has)": "In at 2.50 Å (4 O)", "Bader_charge_e": -0.12, "spin": 0.86}, {"atom": "O", "its_metals_(and_how_many_O_each_has)": "none", "Bader_charge_e": -0.04, "spin": 0.91}], "from_the_chosen_site_Å": 2.25, "film's_change": {"furthest_move": "O by 0.30 Å"}, "atoms_within_3.5_Å_xyz": "O -0.25 0.43 -0.35; O 0.25 -0.43 0.35; O -0.26 -1.34 -2.07; Ga -1.58 -1.90 -0.84; In 0.92 2.34 0.77; O 2.44 0.86 0.59; O -0.77 1.84 1.81; O -1.30 -2.30 0.94; In -1.78 -0.67 2.36; Zn 2.89 0.13 -1.17; O 0.28 3.04 -1.12; O -2.75 -0.72 -1.67; O 1.97 -1.89 1.89; O -3.22 0.07 1.02", "its_own_atoms'_wavenumbers_cm⁻¹": [1448, 279, 237, 131, 114, 91], "formation_energy_eV": {"r²SCAN": 1.24, "HSE06": 1.73, "DD-PBE0": 1.71, "HISS": 1.68}, "to_add_for_a_free_energy_eV": {"against": "0.2 bar of O₂", "100 °C": 0.63, "250 °C": 0.86}}, {"charge": "−1", "starting_structures": "14, of which 2 shared their charge with a band, or had another spin on the molecule", "it_is": "a superoxide ion", "bonds": ["O–O at 1.312 Å"], "its_anions": [{"atom": "O", "its_metals_(and_how_many_O_each_has)": "In at 2.25 Å (4 O), In at 2.59 Å (5 O)", "Bader_charge_e": -0.39, "spin": 0.45}, {"atom": "O", "its_metals_(and_how_many_O_each_has)": "Ga at 2.04 Å (4 O), In at 2.47 Å (5 O)", "Bader_charge_e": -0.4, "spin": 0.45}], "from_the_chosen_site_Å": 2.34, "film's_change": {"furthest_move": "O by 0.49 Å", "bonds_broken": "1 In–O", "bonds_made": "1 In–O"}, "atoms_within_3.5_Å_xyz": "O 0.07 0.54 -0.37; O -0.07 -0.54 0.37; Ga -0.90 -2.15 -0.57; In 1.33 1.93 0.86; O 0.32 -1.65 -1.93; O -0.30 1.66 2.06; O -2.24 -1.16 -1.48; O 2.84 0.44 0.72; In -1.23 -1.06 2.49; O -2.73 -0.27 1.21; O -0.75 -2.78 1.20; In -1.21 2.26 -1.82; O 0.83 2.91 -1.03; O -2.79 1.81 -0.52; Ga -3.39 -0.01 -0.57", "its_own_atoms'_wavenumbers_cm⁻¹": [1203, 474, 361, 253, 211, 165], "highest_filled_Kohn–Sham_level,_where_it's_over_the_valence_edge_and_lies_at_the_defect,_from_the_conduction_edge_eV": {"HSE06, relaxed": -2.18}, "formation_energy_eV": {"r²SCAN": 0.33, "HSE06": 0.62, "DD-PBE0": 0.23, "HISS": 0.08, "HSE06, relaxed": 0.58}, "of_which_the_images'_correction_in_r²SCAN_eV": 0.08, "to_add_for_a_free_energy_eV": {"against": "0.2 bar of O₂", "100 °C": 0.73}}, {"charge": "−2", "starting_structures": "40", "it_is": "a peroxide ion", "bonds": ["O–O at 1.458 Å"], "its_anions": [{"atom": "O", "its_metals_(and_how_many_O_each_has)": "Ga at 1.93 Å (4 O), In at 2.23 Å (4 O)", "Bader_charge_e": -0.7}, {"atom": "O", "its_metals_(and_how_many_O_each_has)": "In at 2.13 Å (4 O), In at 2.25 Å (4 O)", "Bader_charge_e": -0.69}], "from_the_chosen_site_Å": 2.38, "film's_change": {"furthest_move": "O by 0.56 Å", "move_over_0.5_Å": "3 O", "bonds_broken": "1 In–O", "bonds_made": "1 In–O and 1 Ga–O"}, "atoms_within_3.5_Å_xyz": "O -0.07 -0.60 0.40; O 0.07 0.60 -0.40; Ga -0.77 -2.10 -0.58; In 1.33 1.81 0.84; O 0.37 -1.65 -2.01; O -0.30 1.67 2.09; In -1.12 -1.06 2.32; In -1.06 2.10 -1.64; O -2.23 -1.23 -1.48; O 2.91 0.39 0.71; O -2.78 -0.28 1.22; O -0.66 -2.89 1.15; O 0.94 2.92 -1.04; O -2.84 1.78 -0.55; Ga -3.39 -0.07 -0.58; In -2.38 1.90 1.71", "its_own_atoms'_wavenumbers_cm⁻¹": [906, 540, 458, 375, 266, 230], "highest_filled_Kohn–Sham_level,_where_it's_over_the_valence_edge_and_lies_at_the_defect,_from_the_conduction_edge_eV": {"r²SCAN": -0.46, "HSE06": -1.55, "DD-PBE0": -2.42, "HISS": -2.56, "HSE06, relaxed": -1.5}, "formation_energy_eV": {"r²SCAN": 0.08, "HSE06": 0.18, "DD-PBE0": -0.58, "HISS": -0.83, "HSE06, relaxed": 0.1}, "of_which_the_images'_correction_in_r²SCAN_eV": 0.37, "to_add_for_a_free_energy_eV": {"against": "0.2 bar of O₂", "100 °C": 0.78}}], "between_the_charges'_forms_in_r²SCAN_Å": {"0 and −1": 0.6, "0 and −2": 0.6, "−1 and −2": 0.0}, "levels_from_the_conduction_edge_eV": {"(0/−2)": {"r²SCAN": -0.58, "HSE06": -0.77, "DD-PBE0": -1.14, "HISS": -1.25}, "(0/−1)": {"r²SCAN": -0.91, "HSE06": -1.11, "DD-PBE0": -1.48, "HISS": -1.59}, "(−1/−2)": {"r²SCAN": -0.25, "HSE06": -0.44, "DD-PBE0": -0.81, "HISS": -0.91, "HSE06, relaxed": -0.48}}, "correlation_energy_U,_the_second_electron's_level_less_the_first's_eV": {"r²SCAN": 0.65, "HSE06": 0.67, "DD-PBE0": 0.67, "HISS": 0.68}, "stablest_of_these_charges_at_the_conduction_edge,_before_any_hop": {"r²SCAN": "−2", "HSE06": "−2", "DD-PBE0": "−2", "HISS": "−2"}, "those_methods_agree_on_it": true, "notes": ["At charge 0, relaxing in HSE06 led to another structure, with a move of 0.6 Å, so that has no value."], "note_on_the_runs": "A run of rough relaxations has up to four, with the time of all and the steps of the longest.", "run_times": ["rough r²SCAN relaxations of a search, in our DFT code, 7 runs (176 atoms): 553 to 2,590 s each on 8 vCPUs (AMD EPYC, AMD EPYC 9755).", "rough r²SCAN relaxations of a search, in our DFT code, 27 runs (174 to 176 atoms): 106 to 2,388 s each on 4 vCPUs (AMD EPYC, Intel Xeon).", "relaxations with a learned potential, and not DFT, 2 runs (176 atoms): 5 to 6 s each on one shared H100.", "r²SCAN relaxation and single point, in our DFT code (176 atoms): 1,804 s on 16 vCPUs (Intel Xeon).", "single points in HSE06, DD-PBE0, HISS, with the search for lower states, in our DFT code, 3 runs (176 atoms): 57 to 209 s each on one H100.", "HSE06 relaxation and single point, in our DFT code, 3 runs (176 atoms): 35 to 117 s each on one H100.", "r²SCAN force constants by finite differences, in our DFT code, 4 runs (174 to 176 atoms): 397 to 2,202 s each on 8 vCPUs (AMD EPYC, Intel Xeon).", "r²SCAN relaxation and single point, in our DFT code, 2 runs (176 atoms): 402 to 418 s each on 8 vCPUs (AMD EPYC, Intel Xeon).", "the molecule O₂ in each method, in our DFT code (2 atoms): 291 s on 8 vCPUs (AMD EPYC).", "rough r²SCAN relaxations of a search, in our DFT code (174 atoms): 15 s on one H200.", "r²SCAN relaxation and single point, in our DFT code (174 atoms): 17 s on one H200.", "single points in HSE06, DD-PBE0, HISS, with the search for lower states, in our DFT code (174 atoms): 40 s on one H200.", "HSE06 relaxation and single point, in our DFT code (174 atoms): 29 s on one H200.", "single points in r²SCAN, HSE06, DD-PBE0, HISS, with the search for lower states, in our DFT code (174 atoms): 172 s on one H200.", "single points in HSE06, with the search for lower states, in our DFT code (174 atoms): 41 s on one H200."]}